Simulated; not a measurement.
{"formula": "Ti4Ni2O", "space_group": "Fd-3m", "property": "the elastic constants, and the bulk, shear and Young's moduli, in a hybrid", "method": {"name": "small strains in a hybrid, starting from the crystal as relaxed in r²SCANh", "program": "dft", "run_in": "r²SCANh", "in_general": "The crystal is strained slightly along each independent direction, in the hybrid that relaxed it and its own magnetic order. Each cell's atoms are relaxed on a coarse k-mesh, and r²SCAN's change of stress on a fine one corrects for that, except in a magnetic or correlated insulator, or where a strain nearly closes r²SCAN's gap. The moduli are Hill's means at 0 K. The DFT code relaxes the crystal and each strained cell's atoms, and gives the stresses. Our own scripts combine them and fit the constants.", "caveats": ["Those differ slightly, which adds to the error of any difference between the runs, and can by itself fail a check."]}, "caution": "Some of these results are doubtful; see the notes after them.", "structure": {"origin_choice": 2, "cell": {"a": 11.266}, "sites": [["Ti", "16c", 0, 0, 0], ["Ti", "48f", 0.442, 0.125, 0.125], ["Ni", "32e", 0.2067, 0.2067, 0.2067], ["O", "16d", 0.5, 0.5, 0.5]], "relaxed_in": "r²SCANh", "starting_structure": "a measured one from the Crystallography Open Database"}, "values": {"bulk_modulus_in_GPa": 178, "shear_modulus_in_GPa": 111, "Young's_modulus_in_GPa": 276}, "notes_on_the_results": {"notes": ["The DFT code strained the relaxed crystal in r²SCANh. Its largest moment is 0.52 μB. Its stresses are corrected for a coarse k-mesh by runs of r²SCAN. r²SCAN has next to no gap there, so that correction is rough. With unscreened exchange a metal's shear constants may be further off.", "Elastic constants in GPa (atoms relaxed under strains of about 2%): C₁₁ = 318, C₁₂ = 108, C₄₄ = 116.", "A polycrystal, by Hill's mean: bulk modulus 178 GPa, shear modulus 111 GPa, Young's modulus 276 GPa, Poisson's ratio 0.24.", "With 27 k-points on the coarse mesh in place of 16, the bulk and shear moduli are 177 and 112 GPa, and single strains' stiffnesses move by up to 1%.", "Held at the hybrid's lattice and not its own, and with its atoms relaxed, r²SCAN gives a bulk modulus of 175 GPa and a shear modulus of 101 GPa."], "on_the_method": {"caveats": ["The DFT code strained the relaxed crystal in r²SCANh. Its largest moment is 0.52 μB. Its stresses are corrected for a coarse k-mesh by runs of r²SCAN.", "r²SCAN has next to no gap there, so that correction is rough. With unscreened exchange a metal's shear constants may be further off.", "With 27 k-points on the coarse mesh in place of 16, the bulk and shear moduli are 177 and 112 GPa, and single strains' stiffnesses move by up to 1%."]}}, "run_times": {"this_calculation": ["r²SCAN relaxation in a fixed cell for the elastic constants, with its SCF unconverged, 3 runs (28 atoms, 8×8×8 k-mesh, spin-polarised): 2.8 to 16 min each on 16 vCPUs, summing to 32 min.", "r²SCAN relaxation in a fixed cell for the elastic constants, 3 runs (28 atoms, 8×8×8 k-mesh, spin-polarised): from 2.8 min (4 steps) to 14 min (6 steps) on 16 vCPUs, summing to 25 min.", "r²SCANh relaxation in a fixed cell for the elastic constants, 2 runs (28 atoms, 16 k-points, spin-polarised, 5 steps): 6.2 to 28 min each on 32 vCPUs.", "r²SCANh relaxation in a fixed cell for the elastic constants (28 atoms, 16 k-points, spin-polarised, 6 steps): 17 min on 16 vCPUs (AMD EPYC).", "r²SCAN single point for the elastic constants, 10 runs (28 atoms, spin-polarised): from 18 s (16 k-points) to 47 s (3×3×3 k-mesh) on 4 vCPUs (AMD EPYC), summing to 5.4 min.", "r²SCAN single point for the elastic constants, with its SCF unconverged (28 atoms, 8×8×8 k-mesh, spin-polarised): 3.9 min on 16 vCPUs (Intel Xeon).", "r²SCAN single point for the elastic constants, 3 runs (28 atoms, 8×8×8 k-mesh, spin-polarised): 57 s to 6.3 min each on 16 vCPUs, summing to 9.9 min.", "r²SCANh single point for the elastic constants, 2 runs (28 atoms, 3×3×3 k-mesh, spin-polarised): 3.9 to 7.0 min each on 32 vCPUs.", "Together these used 48 vCPU-hours."]}}